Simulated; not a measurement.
{"formula": "Fr2KAm2Si4O14", "space_group": "Cmmm", "property": "electric field gradients and quadrupole couplings", "method": {"name": "r²SCAN", "program": "dft", "known_error": "In our tests on 74 crystals, none a known magnet or with a U, 83 quadrupole couplings lay typically 10% from the measured ones, but small ones can be far off, and in four salts with nearly degenerate d orbitals Fe's Mössbauer splittings were mostly 1.6 to 3 times too large."}, "notes": ["The gradients are for atoms at rest. Vzz is the tensor's principal value of largest size. A coupling is the size of eQVzz/h, for the isotope's tabulated quadrupole moment Q (Stone, IAEA, INDC(NDS)-0833, 2021). A site's number counts its element's sites in the structure's order.", "Spin–orbit coupling is left out, which can move the gradients at and beside Am. In our tests it moved some heavy elements' by next to nothing, and Bi's in Bi₂Se₃ by over half.", "We haven't compared a gradient at Fr with measurement, so the known error doesn't cover it.", "The gradients are those of the magnetic state, whose order, uneven filling of the orbitals or slight distortion can give a site a gradient or an asymmetry that the structure's symmetry forbids. Where it makes a site's atoms differ, the largest is given. An NQR line leaves out the hyperfine field of that order, which would split it.", "The remaining notes are on the crystal's structure and ground state.", "Nearly all the compounds of Am and Fr from which the hull is built are copies of like elements' compounds, so a missing competing phase is likelier than usual.", "A partly filled 5f shell has several states in r²SCAN, and a calculation can end in one that is up to 0.1 eV per atom above the lowest, with another gap and another ranking of the magnetic orders. In our tests against measurement, r²SCAN bound trivalent americium too weakly, by about 0.8 eV for each Am atom, and tetravalent by 0.4. So it can make americium divalent where it really isn't.", "The ground state's moments on americium are the spins alone, without the orbital moments that spin–orbit coupling brings. In trivalent americium, the usual kind, the orbital moment cancels the spin, so americium may really have no moment.", "r²SCAN can give a metal moments that are too large, or that the real one lacks, and can choose the wrong order."], "caution": "Some of these results are doubtful; see the notes after them.", "values": {"sites": {"Fr": {"Vzz_1e21_V_per_m2": -11.7, "asymmetry": 0.05}, "K": {"Vzz_1e21_V_per_m2": 1.2, "asymmetry": 0.74, "Vzz_axis": "along c", "isotope": "39K", "quadrupole_coupling_size_MHz": 1.75, "highest_NQR_line_MHz": 0.951}, "Am": {"Vzz_1e21_V_per_m2": null}, "Si": {"Vzz_1e21_V_per_m2": 2.39, "asymmetry": 0.89}, "O1": {"Vzz_1e21_V_per_m2": 8.46, "asymmetry": 0.13, "isotope": "17O", "quadrupole_coupling_size_MHz": 5.24, "highest_NQR_line_MHz": 1.57}, "O2": {"Vzz_1e21_V_per_m2": 5.45, "asymmetry": 0.36, "isotope": "17O", "quadrupole_coupling_size_MHz": 3.37, "highest_NQR_line_MHz": 0.988}, "O3": {"Vzz_1e21_V_per_m2": 9.46, "asymmetry": 0.02, "isotope": "17O", "quadrupole_coupling_size_MHz": 5.86, "highest_NQR_line_MHz": 1.76}, "O4": {"Vzz_1e21_V_per_m2": 5.46, "asymmetry": 0.19, "isotope": "17O", "quadrupole_coupling_size_MHz": 3.38, "highest_NQR_line_MHz": 1.01}}}, "structure": {"cell": {"a": 8.445, "b": 11.693, "c": 7.544}, "sites": [["Fr", "4i", 0, 0.2772, 0], ["K", "2c", 0.5, 0, 0.5], ["Am", "4f", 0.25, 0.25, 0.5], ["Si", "8o", 0.1917, 0, 0.2092], ["O", "4g", 0.2459, 0, 0], ["O", "4j", 0, 0.2484, 0.5], ["O", "4k", 0, 0, 0.213], ["O", "16r", 0.2366, 0.3852, 0.2957]], "relaxed_in": "r²SCAN", "starting_structure": "a guess, made by putting other elements into another crystal's structure, with its cell estimated from like compounds, by learned potentials and a fit to DFT's volumes"}, "ground_state": {"method": "r²SCAN", "program": "dft", "energy_above_hull_meV_per_atom": 0, "magnetic_order": "ferromagnetic", "kind_of_order_is_decided_in_this_method": false}, "notes_on_the_results": {"notes": ["In 10²¹ V/m², Vzz comes out as +16.4 (asymmetry 0.45) at Am. That isn't given as a value, since the f shell may be partly filled, and this calculation can't be relied on for which of its orbitals are filled.", "At Fr, Si, O1, O2, O3 and O4, a coarser mesh of k-points may change the gradient by up to a quarter, or by 0.04 × 10²¹ V/m² where it is small.", "Where the asymmetry is near 1, Vzz's sign and axis say little.", "The remaining notes are on the crystal's structure and ground state.", "The magnetic order is undecided, since the lowest states are too close to rank with confidence.", "r²SCAN puts the filled 5f levels of americium too high and the empty ones too low, which can close a gap, and then makes its magnetic order unreliable. Such salts are usually insulators, so the real crystal may well have a gap.", "Spin–orbit coupling takes the ground state's density of states at the Fermi level from 0.03 to 0.00 per eV per atom."]}, "run_times": {"this_property": ["r²SCAN single point with electric field gradients, 2 runs (23 atoms, spin-polarised): 31 s (240 k-points) and 64 s (576 k-points) on 16 vCPUs (AMD EPYC)."]}}